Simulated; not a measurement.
{"formula": "Ge3SiTe4", "space_group": "Pmn2_1", "property": "Seebeck coefficient against doping and temperature", "of": {"carriers": "electrons"}, "method": {"name": "Boltzmann equation at a constant relaxation time, on r²SCAN's bands with spin–orbit coupling and without rVV10", "program": "The DFT code and BoltzTraP2 26.3.1", "known_error": "In our tests on six undoped semimetals at 300 K, it had the wrong sign in four, and missed the measured coefficients by 9 to 177 μV/K. In later tests with the DFT code on ScAs and WSi₂, whose bands overlap by over 1 eV, it had the right signs, and missed their small coefficients by up to 7 μV/K. In our tests on 18 doped crystals with gaps under 1 eV in r²SCAN, it missed 76 measured coefficients by 24 μV/K in the median, and nine in ten by under 100."}, "notes": ["BoltzTraP2 interpolated the bands from 681 k-points that symmetry leaves distinct, and misses further points near the edges by about 31 meV.", "The undoped values hang on the gap, and the coefficient above all on the assumption that electrons and holes have the same relaxation time.", "Each mass is that of one parabolic band with as many electrons and the same conductivity or Seebeck coefficient. Those are of the electrons alone, and count the undoped crystal's own among them.", "The values without an axis are for grains of all orientations side by side.", "While one sign of carrier conducts, the coefficient depends on how the relaxation time changes with energy, and not on its length. The second set of values has scattering in proportion to the density of states, which in doped crystals missed measurements by more, nearly always falling short, and sometimes had the wrong sign.", "Doping only moves the Fermi level in the static crystal's bands, which is crude at 10²¹ per cm³. Phonon drag and polarons are left out, and whether the crystal can be so doped or so heated isn't calculated.", "The remaining notes are on the crystal's structure and ground state.", "The ground state's two gaps alone don't show whether spin–orbit coupling has inverted the bands."], "caution": "Some of these results are doubtful; see the notes after them.", "structure": {"cell": {"a": 11.828, "b": 5.929, "c": 5.978}, "sites": [["Ge", "2a", 0, 0.233, 0], ["Ge", "4b", 0.25, 0.2628, 0.4998], ["Si", "2a", 0, 0.7764, 0.4968], ["Te", "2a", 0, 0.244, 0.5379], ["Te", "2a", 0, 0.7507, 0.0476], ["Te", "4b", 0.2465, 0.7504, 0.5385]], "relaxed_in": "r²SCAN+rVV10", "starting_structure": "a calculated one from the Alexandria database"}, "values": {"seebeck_coefficient_microvolt_per_K": null}, "ground_state": {"method": "r²SCAN+rVV10", "program": "dft", "energy_above_hull_meV_per_atom": 110, "magnetic_order": "none"}, "notes_on_the_results": {"notes": ["The interpolation misses further points near the edges by about 31 meV, which is more than our check allows. So the figures are only a guide, and aren't counted as this crystal's values.", "The undoped crystal's own electrons and holes change the coefficient by 10 μV/K or more up to 10¹⁸ per cm³ at 300 K, up to 10¹⁹ at 600 K and up to 10²⁰ at 900 K, and the second set's often at heavier doping and lower temperature too. Those values, of which some even have their sign reversed, hang on the gap, and on giving electrons and holes the same relaxation time. r²SCAN usually makes a gap too narrow.", "The bands have a gap of 0.14 eV, against a gap of 0.23 eV without spin–orbit coupling. A narrow gap or an overlap can change much with the method, and these results with it.", "Within 0.3 eV of their bottom, the conduction bands have minima at the zone-boundary point k = (0, 0.5, 0.5) (one valley, shared by 2 bands) and at the zone-boundary point k = (0, 0.5, 0.5) (one valley, shared by 2 bands, 0.07 eV higher). Here k is in the reciprocal axes of the conventional cell. Valleys with a barrier of under 15 meV between them count as one.", "The highest power factor is sought among the dopings of 10¹⁷ to 10²¹ per cm³ that give the coefficient the carriers' own sign, and leave the Fermi level within 0.5 eV of the gap. At 300, 600 and 900 K it is still rising at one of those limits. At 300 and 600 K its coefficient is under 100 μV/K in size, so the carriers' own conduction of heat would leave a poor thermoelectric.", "The remaining notes are on the crystal's structure and ground state.", "In r²SCAN+rVV10, a gap as narrow as this crystal's is often half the real one, or less."]}, "run_times": {"this_property": ["r²SCAN single point, 2 runs (16 atoms): 18 s (24 k-points) and 45 s (100 k-points) on 4 vCPUs (AMD EPYC).", "r²SCAN single point with band energies, 4 runs (16 atoms, 64 k-points): from 16 s (bands at 21 k-points) to 41 s (bands at 96 k-points) on 16 vCPUs (AMD EPYC), summing to 99 s.", "r²SCAN single point with band energies, 2 runs (16 atoms, 64 k-points, bands at 7 k-points): 36 to 37 s each on 4 vCPUs (AMD EPYC).", "r²SCAN+SOC single point with band energies, 6 runs (16 atoms, 48 k-points): from 67 s (bands at 27 k-points) to 5.1 min (bands at 134 k-points) on 16 vCPUs, summing to 20 min.", "BoltzTraP2, band interpolation and Boltzmann transport (16 atoms, 46 bands, 681 irreducible k-points): 21 s on 4 vCPUs (AMD EPYC).", "BoltzTraP2, band interpolation and search for valleys (16 atoms, 46 bands, 681 irreducible k-points): 14 s on 4 vCPUs (AMD EPYC).", "Together these used 6.0 vCPU-hours."]}}